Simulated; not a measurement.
{"formula": "Nb2SnC", "space_group": "P6_3/mmc", "property": "the elastic constants, and the bulk, shear and Young's moduli", "method": {"name": "small strains, starting from the crystal as relaxed in LAK", "program": "VASP 6.6.1", "run_in": "LAK", "as_run": ["VASP strained the relaxed crystal, in LAK."], "in_general": "The cell is strained slightly along each independent direction, its atoms are relaxed, and the elastic constants are read from the stresses, in the ground state's own method and magnetic order. The moduli are Hill's means for a dense polycrystal at 0 K. They say how a perfect crystal gives at first, and nothing of when it yields or breaks. Our DFT code, VASP or ABINIT gives the forces and stresses, and our own scripts fit the constants to them. Outside our DFT code they also relax the atoms, and they correct VASP's stress for its cutoff."}, "notes": ["VASP strained the relaxed crystal, in LAK."], "values": {"bulk_modulus_in_GPa": 156, "shear_modulus_in_GPa": 79, "Young's_modulus_in_GPa": 203}, "structure": {"cell": {"a": 3.299, "c": 13.964}, "sites": [["Nb", "4f", "1/3", "2/3", 0.5815], ["Sn", "2c", "1/3", "2/3", 0.25], ["C", "2a", 0, 0, 0]], "relaxed_in": "LAK", "starting_structure": "a calculated one from the Materials Project"}, "notes_on_the_results": {"notes": ["Elastic constants in GPa (atoms relaxed under strains of about 2%, x along a and y in the plane of a and b): C₁₁ = 243, C₁₂ = 88.6, C₁₃ = 124, C₃₃ = 251, C₄₄ = 96.3.", "A polycrystal, by Hill's mean: bulk modulus 156 GPa, shear modulus 79.0 GPa, Young's modulus 203 GPa, Poisson's ratio 0.28."]}, "run_times": {"this_calculation": ["The learned potential PET-OMat, finite-difference Hessian to precondition DFT's relaxation, 4 runs (8 atoms): 9 to 10 s each on 4 vCPUs (AMD EPYC), summing to 39 s.", "VASP, LAK relaxation in a fixed cell for the elastic constants, 2 runs (8 atoms, 2,205 k-points): 7.7 min (3 steps) and 13 min (5 steps) on 16 vCPUs (AMD EPYC).", "VASP, LAK relaxation in a fixed cell for the elastic constants, 2 runs (8 atoms, 2,205 k-points): 32 min (4 steps) and 51 min (5 steps) on 32 vCPUs (AMD EPYC).", "Together these used 50 vCPU-hours."]}}